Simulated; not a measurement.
{"formula": "Ba3CoRu2O9", "space_group": "Cmcm", "property": "effective masses", "method": {"name": "r²SCAN+U without spin–orbit coupling or phonons, as the bare bands' conductivity masses, averaged over each edge's carriers at 300 K", "program": "The DFT code and BoltzTraP2 26.3.1"}, "notes": ["A carrier's mass is the harmonic mean over directions.", "The distance to the next band is the least at one k-point, among the states within 0.1 eV of the edge.", "The moments are held in their order, which a real crystal may have lost at 300 K. Another order, even of nearly the same energy, can halve or double a heavy mass.", "Values are capped at 50 mₑ. A heavier mass is only rough, and the interpolation's noise can make it far too light.", "These masses can depend strongly on the U, and with the same U two codes differed by a quarter in one of our tests. Real carriers in such a crystal may hop as small polarons, which are left out.", "The remaining notes are on the crystal's structure and ground state.", "The crystal's structure is within 0.1 Å of space group P6_3/mmc.", "r²SCAN+U can choose the wrong magnetic order, or give one to a crystal that really has none.", "With a U, an order of the d orbitals can distort a crystal far more than it really does."], "caution": "Some of these results are doubtful; see the notes after them.", "structure": {"cell": {"a": 5.778, "b": 9.979, "c": 14.2}, "sites": [["Ba", "4c", 0, 0.0026, 0.25], ["Ba", "8f", 0, 0.3352, 0.0892], ["Co", "4a", 0, 0, 0], ["Ru", "8f", 0, 0.331, 0.6543], ["O", "4c", 0, 0.5184, 0.25], ["O", "8f", 0, 0.1671, 0.5855], ["O", "8g", 0.2266, 0.7435, 0.25], ["O", "16h", 0.2409, 0.4113, 0.5824]], "relaxed_in": "r²SCAN+U (U = 2.3 eV on Co)", "starting_structure": "a calculated one from the Materials Project"}, "values": {"electron_mass_mₑ": 26, "electron_masses_by_direction_mₑ": {"along a": 9.8, "along c": "over 50", "along b": "over 50"}, "electron_density_of_states_mass_mₑ": 16, "effective_density_of_conduction_states_at_300_K_per_cm3": 1.6e+21, "distance_to_the_next_conduction_band_of_its_spin_eV": 0.0, "hole_mass_mₑ": 4.5, "hole_masses_by_direction_mₑ": {"along a": 2.5, "along b": 4.9, "along c": 16}, "hole_density_of_states_mass_mₑ": 4.1, "effective_density_of_valence_states_at_300_K_per_cm3": 2.1e+20, "distance_to_the_next_valence_band_of_its_spin_eV": 0.0}, "ground_state": {"method": "r²SCAN+U", "program": "dft", "energy_above_hull_meV_per_atom": 0, "magnetic_order": "antiferromagnetic"}, "notes_on_the_results": {"notes": ["Electrons: 9.79 mₑ along a, 130 along c and 140 along b, with a harmonic mean of 25.6. Their density-of-states mass, with all bands and valleys, is 16.1 mₑ. Two bands of one spin meet at the edge.", "HSE06 puts a band edge in another valley, so the masses may differ from these.", "The gap of these bands, 1.26 eV, is well under HSE06's, 2.24, but HSE06 can overstate the gaps of such compounds, so either may be the nearer.", "The magnetic cell is twice as large as the crystal's primitive cell. That folds the bands, so the next band can be the same one, brought from another wavevector.", "The remaining notes are on the crystal's structure and ground state.", "The crystal's relaxation began in space group P6_3/mmc with 30 atoms in the primitive cell, and didn't keep that symmetry.", "The crystal has moments on Ru, which has no U, and in our tests on such compounds the gap in r²SCAN+U was typically a third of HSE06's.", "The ground state leaves out spin–orbit coupling, which is strong on Ru, and can change or remove the moments, and with them the order and any gap."], "on_the_method": {"known_error": "We have no test on magnets or on bands as narrow as its electrons' and holes', whose masses depend strongly on the functional and the U, and whose real carriers often hop as small polarons."}}, "run_times": {"this_property": ["r²SCAN+U single point with band energies, 8 runs (60 atoms, 72 k-points, spin-polarised): from 57 s (bands at 1 k-point) to 5.0 min (bands at 160 k-points) on 16 vCPUs (AMD EPYC), summing to 26 min.", "BoltzTraP2, band interpolation and Boltzmann transport (60 atoms, 48 bands, 157 irreducible k-points): 5 s on 4 vCPUs (AMD EPYC).", "Together these used 6.9 vCPU-hours."]}}